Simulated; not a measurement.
{"formula": "Hf2V3Rh", "space_group": "R-3m", "property": "electric field gradients and quadrupole couplings", "method": {"name": "r²SCAN", "program": "dft", "known_error": "In our tests on 74 crystals, 83 quadrupole couplings of various elements lay typically 10% from the measured ones, and within 25% four times in five, though small ones can be far off."}, "notes": ["The gradients are for atoms at rest. Vzz is the tensor's principal value of largest size. A coupling is the size of eQVzz/h, for the isotope's tabulated quadrupole moment Q (Stone, IAEA, INDC(NDS)-0833, 2021).", "Spin–orbit coupling is left out, which can move the gradients at and beside Hf. In our tests it moved some heavy elements' by next to nothing, and Bi's in Bi₂Se₃ by over half."], "caution": "Some of these results are doubtful; see the notes after them.", "values": {"sites": {"Hf": {"Vzz_1e21_V_per_m2": -10.3, "asymmetry": 0.0, "isotope": "177Hf", "quadrupole_coupling_size_MHz": 837, "highest_NQR_line_MHz": 179}, "V": {"Vzz_1e21_V_per_m2": 0.97, "asymmetry": 0.9, "Vzz_axis": "at right angles to c", "isotope": "51V", "quadrupole_coupling_size_MHz": 1.22, "highest_NQR_line_MHz": 0.24}, "Rh": {"Vzz_1e21_V_per_m2": 0.36, "asymmetry": 0.0}}}, "structure": {"cell": {"a": 5.135, "c": 12.703}, "sites": [["Hf", "6c", 0, 0, 0.375], ["V", "9d", 0.5, 0, 0.5], ["Rh", "3a", 0, 0, 0]], "relaxed_in": "r²SCAN", "starting_structure": "a calculated one from the Alexandria database"}, "ground_state": {"method": "r²SCAN", "program": "dft", "energy_above_hull_meV_per_atom": 0, "magnetic_order": "none"}, "notes_on_the_results": {"notes": ["By Löwdin's projections, V's d orbitals hold 3.96 electrons, and dxy + dx²−y² − (dxz + dyz)/2 − dz² is −0.02, with z along the axis of Vzz. These counts move charge from anions to cations, so they compare only between sites with like neighbours, and to about 0.03 electron. A positive imbalance makes Vzz more positive, but uneven p orbitals, which aren't counted, often outweigh it.", "At Hf and Rh, a coarser mesh of k-points may change the gradient by up to a quarter, or by 0.04 × 10²¹ V/m² where it is small.", "Where the asymmetry is near 1, Vzz's sign and axis say little."]}, "run_times": {"this_property": ["r²SCAN single point with electric field gradients (6 atoms, 16×16×16 k-mesh): 15 s on 16 vCPUs (AMD EPYC).", "r²SCAN single point with electric field gradients (6 atoms, 2,000 k-points): 26 s on 4 vCPUs (AMD EPYC).", "r²SCAN single point (6 atoms, 1,024 k-points): 21 s on 4 vCPUs (AMD EPYC).", "Together these used 7.1 vCPU-minutes."]}}